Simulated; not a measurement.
{"formula": "Sc5In4", "space_group": "P6_3/mcm", "property": "electric field gradients and quadrupole couplings", "method": {"name": "r²SCAN", "program": "dft", "known_error": "In our tests on 74 crystals, none a known magnet or with a U, 83 quadrupole couplings lay typically 10% from the measured ones, but small ones can be far off, and in four salts with nearly degenerate d orbitals Fe's Mössbauer splittings were mostly 1.6 to 3 times too large."}, "notes": ["The gradients are for atoms at rest. Vzz is the tensor's principal value of largest size. A coupling is the size of eQVzz/h, for the isotope's tabulated quadrupole moment Q (Stone, IAEA, INDC(NDS)-0833, 2021). A site's number counts its element's sites in the structure's order.", "Spin–orbit coupling is left out, which can move the gradients at and beside In. In our tests it moved some heavy elements' by next to nothing, and Bi's in Bi₂Se₃ by over half.", "The gradients are those of the magnetic state, whose order, uneven filling of the orbitals or slight distortion can give a site a gradient or an asymmetry that the structure's symmetry forbids. Where it makes a site's atoms differ, the largest is given. An NQR line leaves out the hyperfine field of that order, which would split it."], "caution": "Some of these results are doubtful; see the notes after them.", "structure": {"cell": {"a": 8.749, "c": 6.251}, "sites": [["Sc", "4d", "1/3", "2/3", 0], ["Sc", "6g", 0.2919, 0, 0.25], ["In", "2b", 0, 0, 0], ["In", "6g", 0.6274, 0, 0.25]], "relaxed_in": "r²SCAN", "starting_structure": "a calculated one from the Alexandria database"}, "values": {"sites": {"Sc1": {"Vzz_1e21_V_per_m2": -0.7, "asymmetry": 0.0, "isotope": "45Sc", "quadrupole_coupling_size_MHz": 3.71, "highest_NQR_line_MHz": 0.796}, "Sc2": {"Vzz_1e21_V_per_m2": -1.35, "asymmetry": 0.24, "isotope": "45Sc", "quadrupole_coupling_size_MHz": 7.2, "highest_NQR_line_MHz": 1.53}, "In1": {"Vzz_1e21_V_per_m2": -0.4, "asymmetry": 0.0, "Vzz_axis": "along c (towards a neighbouring In)", "isotope": "115In", "quadrupole_coupling_size_MHz": 7.52, "highest_NQR_line_MHz": 1.25}, "In2": {"Vzz_1e21_V_per_m2": -9.84, "asymmetry": 0.0, "Vzz_axis": "at right angles to c", "isotope": "115In", "quadrupole_coupling_size_MHz": 184, "highest_NQR_line_MHz": 30.6}}}, "ground_state": {"method": "r²SCAN", "program": "dft", "energy_above_hull_meV_per_atom": 31, "magnetic_order": "ferromagnetic", "kind_of_order_is_decided_in_this_method": false}, "notes_on_the_results": {"notes": ["By Löwdin's projections, In1's p orbital along the axis of Vzz holds 0.72 electrons, and the two across it 0.78 each on average; In2's p orbital along the axis of Vzz holds 1.06 electrons, and the two across it 0.85 each on average. These counts move charge from anions to cations, so they compare only between sites with like neighbours, and to about 0.03 electron. In our tests such counts followed large changes of a gradient, but not always those of about 10%.", "At Sc1 and Sc2, a coarser mesh of k-points may change the gradient by up to a quarter, or by 0.04 × 10²¹ V/m² where it is small.", "The remaining notes are on the crystal's structure and ground state.", "The magnetic order is undecided, since the lowest states are too close to rank with confidence. DFT often gives a metal weak moments that the real one lacks, so this one's may not be real."]}, "run_times": {"this_property": ["r²SCAN single point with electric field gradients, 2 runs (18 atoms, spin-polarised): 50 s (288 k-points) and 85 s (640 k-points) on 16 vCPUs (AMD EPYC).", "r²SCAN single point (18 atoms, 288 k-points, spin-polarised): 69 s on 16 vCPUs (AMD EPYC).", "Together these used 54 vCPU-minutes."]}}